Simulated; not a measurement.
{"formula": "Cu2CdGeS4", "space_group": "Pmn2_1", "property": "relaxed structure and ground state", "method": {"name": "PBEsol", "program": "dft", "in_general": "The crystal is relaxed with density functional theory in a plane-wave PAW code, using PBEsol, a GGA functional, with spin. DFT starts from a learned potential's guess (PET-MAD or PET-OMat) where that lies near the starting structure, and from the starting structure too where the guess goes far. A few collinear magnetic orders are tried wherever a moment survives, and the relaxation keeps the starting symmetry unless such an order lowers it. All this is at 0 K, for perfectly ordered crystals, without zero-point energy, spin–orbit coupling, a Hubbard U or long-range dispersion forces."}, "values": {"volume_Å3_per_atom": 19.35, "density_g_per_cm3": 4.73, "formation_energy_eV_per_atom": -0.438, "band_gap_eV": 0.43, "least_direct_gap_eV": 0.43, "magnetic_order": "none"}, "structure": {"cell": {"a": 7.634, "b": 6.493, "c": 6.245}, "sites": [["Cu", "4b", 0.249, 0.1711, 0], ["Cd", "2a", 0, 0.3432, 0.4988], ["Ge", "2a", 0, 0.6765, 0.9958], ["S", "2a", 0, 0.3403, 0.9026], ["S", "2a", 0, 0.7055, 0.3566], ["S", "4b", 0.2327, 0.8468, 0.8617]], "relaxed_in": "PBEsol", "starting_structure": "a measured one from the Crystallography Open Database", "before_relaxation": {"space_group": "Pmn2_1", "cell": {"a": 7.692, "b": 6.555, "c": 6.299}, "sites": [["Cu", "4b", 0.248, 0.176, 0], ["Cd", "2a", 0, 0.348, 0.495], ["Ge", "2a", 0, 0.679, 0.99], ["S", "2a", 0, 0.351, 0.894], ["S", "2a", 0, 0.699, 0.338], ["S", "4b", 0.226, 0.844, 0.859]]}}, "measured": ["Measured at an unlisted temperature: a = 7.692 Å, b = 6.555 Å and c = 6.299 Å (Parthé et al., Acta Crystallographica B 25, 1164, 1969; COD 2107119). The relaxed volume is 2.5% smaller. In the measured cell, the relaxed fractional coordinates put every atom within 0.10 Å of its measured place."], "notes_on_the_results": {"notes": ["Relaxed Cu₂CdGeS₄: space group Pmn2_1, 16 atoms in the primitive cell, 19.35 Å³ per atom, 4.73 g/cm³", "Neighbours: Cu has 4 S (1 at 2.26, 1 at 2.27 and 2 at 2.28 Å) [CuS₄ tetrahedron, angles 103 to 115°]. Cd has 4 S (1 at 2.51, 1 at 2.52 and 2 at 2.53 Å) [CdS₄ tetrahedron]. Ge has 4 S (2 at 2.25 and 2 at 2.26 Å) [GeS₄ tetrahedron, angles 104 to 112°]. S1 has 1 Ge at 2.26 Å, 2 Cu at 2.28 Å and 1 Cd at 2.52 Å. S2 has 2 Cu at 2.26 Å, 1 Ge at 2.26 Å and 1 Cd at 2.51 Å. S3 has 1 Ge at 2.25 Å, 2 Cu at 2.27 and 2.28 Å and 1 Cd at 2.53 Å. The shortest Cu–Cd distance is 3.69 Å, Cu–Ge 3.73 Å, Cd–Ge 3.78 Å and Cu–Cu 3.80 Å.", "Formation energy: −0.438 eV per atom, from fcc Cu (space group Fm-3m), hcp Cd (space group P6_3/mmc), Ge (space group Fd-3m) and orthorhombic S₈ (space group Fddd).", "Magnetism: no moments survive from a start with parallel spins.", "Band gap (PBEsol): 0.43 eV, direct, at Γ."]}, "run_times": {"this_calculation": ["PBEsol single point, 3 runs (16 atoms): from 21 s (36 k-points, spin-polarised) to 27 s (128 k-points) on 4 vCPUs (AMD EPYC), summing to 73 s.", "PBEsol relaxation (16 atoms, 72 k-points, 5 steps): 34 s on 4 vCPUs (AMD EPYC).", "PBEsol single point with band energies (16 atoms, 72 k-points, bands at 95 k-points): 12 s on 16 vCPUs (AMD EPYC).", "PBEsol single point with band energies (16 atoms, 72 k-points, bands at 4 k-points): 22 s on 4 vCPUs (AMD EPYC).", "Together these used 12 vCPU-minutes."]}}